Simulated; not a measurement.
{"formula": "YPS4", "space_group": "I4_1/acd", "property": "orbital make-up of the electronic states", "method": {"name": "r²SCAN, with Löwdin's projections of the states", "program": "our DFT code", "known_error": "In our tests on 61 crystals, our DFT code and VASP agreed within 0.05 eV on a centre and 1 point on a share nine times in ten, but another choice of orbitals often changes a share by 10 to 60% of itself, and typically moves a centre by 0.1 eV, or by 0.3 for an early metal's d and 0.7 for a metal's p."}, "notes": ["Our DFT code projects the states on free atoms' orbitals, made orthogonal by Löwdin's method, and our own script averages over energy, so counts and shares are approximate.", "A shell's centre is the mean energy of the middle 80% of its filled states, over all its element's atoms, and its marks are the means around their 10% and 90% points. Its count includes its share of the bonds, so a formally empty shell has one too.", "Energies are from the valence-band top, and states are counted down to −17 eV. A shell may have gaps between its marks, so its centre is a mean and needn't be a level. Weight in a distant band can pull a mark far out, and the centre too.", "The shares of the highest filled and the lowest empty state are means over any states that are degenerate with them. Those within 0.3 eV can differ, since a flatter band nearby can outweigh that state.", "The rest of the states lies in shells that aren't named, such as most elements' outer s, or in no orbital, as between the atoms. Most metals' empty p shells aren't projected on, so their neighbours' counts and shares take in part of that weight.", "The d shell of Y is wide enough to take in part of the neighbours' states, so its weight in the filled states can be too high.", "The remaining notes are on the crystal's structure and ground state.", "The gap in r²SCAN is typically 20 to 30% too narrow, by our tests."], "caution": "The crystal's structure or ground state is in some doubt; see the notes after the results.", "structure": {"origin_choice": 2, "cell": {"a": 10.74, "c": 19.095}, "sites": [["Y", "8a", 0, 0.25, 0.375], ["Y", "8b", 0, 0.25, 0.125], ["P", "16e", 0.0377, 0, 0.25], ["S", "32g", 0.0661, 0.0043, 0.8391], ["S", "32g", 0.0882, 0.1133, 0.0034]], "relaxed_in": "r²SCAN", "starting_structure": "a measured one from the Crystallography Open Database"}, "values": {"filled_shells": {"Y 4d": {"electrons_per_atom": 1.6, "centre_eV": null, "lower_mark_eV": null, "upper_mark_eV": -0.7}, "P 3p": {"electrons_per_atom": 2.8, "centre_eV": null, "lower_mark_eV": null, "upper_mark_eV": -3.9}, "S 3p": {"electrons_per_atom": 4.6, "centre_eV": -2.29, "lower_mark_eV": -5.6, "upper_mark_eV": -0.5}}, "shares_within_0.3_eV_of_the_valence_band_top_percent": {"S 3p": 94, "Y 4d": 4, "the rest": 2}, "shares_within_0.3_eV_of_the_conduction_band_bottom_percent": {"Y 4d": 50, "S 3p": 21, "P 3p": 2, "the rest": 26}, "shares_of_the_highest_filled_state_percent": {"S 3p": 96, "Y 4d": 2, "the rest": 1}, "shares_of_the_lowest_empty_state_percent": {"Y 4d": 51, "S 3p": 20, "P 3p": 2, "the rest": 27}}, "ground_state": {"method": "r²SCAN", "program": "our DFT code", "energy_above_hull_meV_per_atom": 0, "magnetic_order": "none"}, "notes_on_the_results": {"notes": ["Part of Y 4d lies far down, among the s bands, which pull its lower mark down to −11.4 eV, and can pull its centre too, which comes out at −3.17 eV, so neither is given as a value.", "Part of P 3p lies far down, among the s bands, which pull its lower mark down to −12.8 eV, and can pull its centre too, which comes out at −7.61 eV, so neither is given as a value.", "The remaining notes are on the crystal's structure and ground state.", "Only estimates put some other structures of this formula higher, so one may still be lower. They rest on stored DFT results in our DFT code's r²SCAN+rVV10, shifted by a fit to the scale of our DFT code's r²SCAN. Only the shift depends on structures that a learned potential relaxed."]}, "run_times": {"this_property": ["Our DFT code, r²SCAN single point with density of states (48 atoms, 3×3×3 k-mesh, 6×6×6 k-mesh for the density of states): 65 s on 16 vCPUs (AMD EPYC)."]}}